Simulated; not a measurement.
{"formula": "SnGeS3", "space_group": "P2_1/c", "property": "relaxed structure and ground state", "method": {"name": "r²SCAN", "program": "ABINIT 10.8.3", "in_general": "The crystal is relaxed with density functional theory in ABINIT, a plane-wave PAW code, using r²SCAN, a meta-GGA functional, with spin. DFT starts from a learned potential's guess (PET-MAD or PET-OMat) where that lies near the starting structure, and from the starting structure too where the guess goes far. A few collinear magnetic orders are tried wherever a moment survives, and the relaxation keeps the starting symmetry unless such an order lowers it. All this is at 0 K, for perfectly ordered crystals, without zero-point energy, spin–orbit coupling, a Hubbard U or long-range dispersion forces. ABINIT's PAW files are the JTH set, which was made with PBE."}, "values": {"volume_Å3_per_atom": 26.72, "density_g_per_cm3": 3.57, "formation_energy_eV_per_atom": -0.442, "band_gap_eV": 1.91, "least_direct_gap_eV": 1.94, "magnetic_order": "none"}, "structure": {"cell": {"a": 7.561, "b": 10.712, "c": 6.862, "beta": 105.96}, "sites": [["Sn", "4e", 0.1289, 0.0616, 0.2831], ["Ge", "4e", 0.3034, 0.7201, 0.487], ["S", "4e", 0.052, 0.6655, 0.9046], ["S", "4e", 0.2118, 0.5235, 0.4272], ["S", "4e", 0.5042, 0.2299, 0.6984]], "relaxed_in": "r²SCAN", "starting_structure": "a measured one from the Crystallography Open Database", "before_relaxation": {"space_group": "P2_1/c", "cell": {"a": 7.27, "b": 10.197, "c": 6.846, "beta": 105.34}, "sites": [["Sn", "4e", 0.1247, 0.0815, 0.2738], ["Ge", "4e", 0.3189, 0.7084, 0.4967], ["S", "4e", 0.0519, 0.6783, 0.9191], ["S", "4e", 0.2241, 0.5054, 0.4132], ["S", "4e", 0.4874, 0.2158, 0.6856]]}}, "measured": ["Measured at an unlisted temperature: a = 7.270 Å, b = 10.197 Å, c = 6.846 Å and β = 105.34° (Sejkora et al., European Journal of Mineralogy, 2001; COD 9005509). The relaxed volume is 9.2% larger. In the measured cell, the relaxed fractional coordinates put every atom within 0.24 Å of its measured place."], "notes_on_the_results": {"notes": ["Relaxed SnGeS₃: space group P2_1/c, 20 atoms in the primitive cell, 26.72 Å³ per atom, 3.57 g/cm³", "Neighbours: Sn has 5 S at 2.62 to 3.33 Å [2 more S at 3.78 to 3.87 Å]. Ge has 4 S at 2.20 to 2.25 Å [GeS₄ tetrahedron, angles 101 to 120°]. S1 has 1 Ge at 2.20 Å and 3 Sn (1 at 2.69, 1 at 3.05 and 1 at 3.33 Å). S2 has 1 Ge at 2.22 Å and 2 Sn at 2.62 and 2.83 Å. S3 has 2 Ge at 2.24 and 2.25 Å (102° apart). The shortest Ge–Ge distance is 3.49 Å and Sn–Ge 3.70 Å.", "The strongest bonds, judged by their lengths, form layers, and the shortest contact between those is Sn–S at 3.78 Å.", "DFT ends in this structure both from the starting structure and from a learned potential's guess.", "Formation energy: −0.442 eV per atom, from grey Sn (space group Fd-3m), Ge (space group Fd-3m) and orthorhombic S₈ (space group Fddd).", "Magnetism: no moments survive from a start with parallel spins.", "Band gap (r²SCAN): 1.91 eV, indirect, from the zone-boundary point k = (0.5, 0, 0) to a point near k = (0.2, 0, −0.13). The least direct gap is 1.94 eV, at the zone-boundary point k = (0.5, 0, 0). Here k is in the reciprocal axes of the conventional cell."]}, "run_times": {"this_calculation": ["ABINIT, r²SCAN single point, 2 runs (20 atoms, 12 k-points, spin-polarised, light settings): 13 to 14 min each on 16 vCPUs (Intel Xeon).", "The learned potential PET-OMat, finite-difference Hessian to precondition DFT's relaxation, 3 runs (20 atoms): 11 to 16 s each on 4 vCPUs (AMD EPYC), summing to 38 s.", "ABINIT, r²SCAN relaxation, 3 runs (20 atoms): from 31 min (40 k-points, 3 steps) to 93 min (8 k-points, 9 steps) on 16 vCPUs, summing to 2.6 h.", "ABINIT, r²SCAN single point with band energies (20 atoms, 20 k-points, bands at 99 k-points): 26 min on 16 vCPUs (AMD EPYC).", "Together these used 56 vCPU-hours."]}}